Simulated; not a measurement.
{"formula": "Ba2LaGaS5", "space_group": "Cmc2_1", "property": "spin–orbit splittings at the band edges", "method": {"name": "r²SCAN with spin–orbit coupling", "program": "dft", "known_error": "In our tests on 11 semiconductors with no atom heavier than tellurium, r²SCAN's split-off energies were typically 5% under the measured ones (in Carrier and Wei, arXiv:cond-mat/0403409), while its gaps are usually too narrow, and its spin splittings have had only one test against measurement (Sakano et al., arXiv:1205.3005)."}, "notes": ["The bands, and so the gap, were made self-consistent with spin–orbit coupling, with no atom moved.", "The remaining notes are on the crystal's structure and ground state.", "The gap in r²SCAN+rVV10 is typically 20 to 30% too narrow, by our tests."], "caution": "The crystal's structure or ground state is in some doubt; see the notes after the results.", "values": {"r²SCAN_gap_without_the_coupling_eV": 1.83, "r²SCAN_gap_with_the_coupling_eV": 1.81, "valence_top_at": "Γ", "conduction_bottom_at": "Γ", "valence_spin_splitting_meV": 0, "valence_spin_splitting_coefficient_α_eV_Å": "under 0.05", "conduction_spin_splitting_meV": 0, "conduction_spin_splitting_coefficient_α_eV_Å": "under 0.05"}, "structure": {"cell": {"a": 4.136, "b": 18.152, "c": 13.063}, "sites": [["Ba", "4a", 0, 0.1162, 0], ["Ba", "4a", 0, 0.1275, 0.3474], ["La", "4a", 0, 0.1974, 0.6518], ["Ga", "4a", 0, 0.4483, 0.2679], ["S", "4a", 0, 0.0306, 0.6757], ["S", "4a", 0, 0.297, 0.0056], ["S", "4a", 0, 0.3243, 0.31], ["S", "4a", 0, 0.3486, 0.672], ["S", "4a", 0, 0.494, 0.9172]], "relaxed_in": "r²SCAN+rVV10", "starting_structure": "a guess, made by putting other elements into a known structure and scaling its cell"}, "ground_state": {"method": "r²SCAN+rVV10", "program": "dft", "energy_above_hull_meV_per_atom": 44, "magnetic_order": "none"}, "notes_on_the_results": {"notes": ["Without the coupling, neither edge is a threefold level that lies clear of the other bands, so no split-off energy is given.", "Spins at the valence edge: the band's two branches lie within 1 meV of each other. Near Γ they have no splitting that is linear in k, or one with a coefficient under 0.05 eV Å. The fit gives about 0.049, which is too small to be resolved here.", "Spins at the conduction edge: the band's two branches lie within 1 meV of each other. Near Γ they have no splitting that is linear in k, or one with a coefficient under 0.05 eV Å. The fit gives about 0.039, which is too small to be resolved here.", "The remaining notes are on the crystal's structure and ground state.", "The crystal's relaxation moved far from the starting structure.", "The crystal lies 44 meV per atom above another structure of this formula, one from our own calculations in space group Ima2."]}, "run_times": {"this_property": ["r²SCAN single point, 2 runs (18 atoms): 7 s (20 k-points) and 24 s (80 k-points) on 4 vCPUs (AMD EPYC).", "r²SCAN single point with band energies (18 atoms, 20 k-points, bands at 48 k-points): 22 s on 16 vCPUs (Intel Xeon).", "r²SCAN single point with band energies (18 atoms, 20 k-points, bands at 4 k-points): 12 s on 4 vCPUs (AMD EPYC).", "r²SCAN+SOC single point with band energies (18 atoms, 20 k-points, with a search for the band edges over many further k-points): 93 s on 16 vCPUs (AMD EPYC).", "Together these used 34 vCPU-minutes."]}}